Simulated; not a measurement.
{"material": "amorphous Si₇₂Y₂₁Al₇ oxynitride with 50% N", "nominal_atomic_percent": {"Al": 2.81, "N": 29.9, "O": 29.9, "Si": 28.94, "Y": 8.44}, "how_its_cells_were_made": "The learned potential PET-MAD-S 1.6 cooled 6 melts of about 97 atoms (starting temperature 3900 to 4200 K) at 85 to 91 K/ps, with its pressure corrected to DFT's, to 45% of their starting temperature, and then to 300 K in a few ps. VASP, in r²SCAN+rVV10 without spin, then relaxed each glass's atoms and volume at 0 K. Springs kept the hot anions from pairing. So fast a quench leaves more disorder than a real glass has, and the composition may really crystallise or unmix.", "cell": "Number 5 of 6. One cell's values scatter about the glass's.", "atoms_in_the_cell": {"Al": 3, "N": 29, "O": 29, "Si": 28, "Y": 8}, "structure": {"method": "A learned potential's quench, last relaxed in r²SCAN+rVV10 by our DFT code.", "cubic_cell_side_angstrom": 10.623, "positions_angstrom": {"Al": [[2.0, 5.66, 4.25], [0.16, 9.91, 1.61], [4.01, 2.6, 10.08]], "N": [[9.06, 9.22, 0.78], [4.12, 4.0, 8.82], [10.03, 6.48, 0.53], [8.67, 4.98, 4.06], [5.99, 5.85, 7.94], [10.57, 1.06, 0.61], [2.35, 1.97, 10.01], [1.83, 3.32, 7.48], [6.05, 4.91, 4.52], [6.78, 3.13, 8.2], [10.36, 3.04, 3.13], [4.38, 2.09, 6.76], [2.03, 9.53, 6.46], [6.45, 0.65, 8.13], [6.86, 3.42, 2.31], [5.73, 8.14, 4.67], [6.45, 8.5, 7.67], [6.15, 4.72, 10.5], [0.69, 4.75, 5.12], [3.76, 4.7, 5.99], [3.27, 4.74, 3.32], [5.72, 2.04, 10.55], [1.43, 1.92, 5.15], [2.0, 7.2, 0.58], [8.42, 6.77, 7.03], [2.12, 1.99, 2.3], [1.92, 10.14, 1.02], [0.1, 0.22, 3.3], [7.66, 7.04, 9.95]], "O": [[2.39, 7.22, 4.99], [1.13, 4.4, 10.04], [5.03, 10.61, 3.93], [4.23, 8.85, 2.15], [0.68, 5.76, 2.84], [9.19, 3.99, 0.12], [9.99, 5.41, 8.57], [7.78, 0.62, 2.31], [9.85, 8.02, 8.99], [9.72, 10.55, 8.59], [10.59, 8.49, 4.95], [0.64, 7.15, 6.98], [6.47, 9.02, 2.0], [9.88, 2.92, 6.4], [6.99, 2.16, 5.75], [3.84, 8.65, 10.29], [1.78, 9.21, 9.15], [8.28, 1.5, 10.1], [3.33, 7.46, 7.9], [4.17, 3.41, 1.2], [5.97, 9.62, 10.19], [4.37, 2.65, 3.84], [5.32, 7.07, 0.55], [4.18, 9.96, 7.97], [10.54, 2.25, 8.86], [8.54, 9.08, 3.49], [9.07, 10.4, 5.53], [7.2, 6.07, 2.02], [0.36, 8.31, 2.37]], "Si": [[2.27, 8.83, 0.08], [6.72, 6.2, 0.48], [0.66, 6.94, 1.61], [9.92, 6.87, 7.84], [9.82, 1.02, 9.73], [4.48, 4.31, 4.51], [2.82, 9.03, 7.92], [7.19, 4.93, 3.23], [5.75, 9.76, 8.54], [5.13, 8.72, 0.72], [3.28, 3.2, 2.61], [6.88, 1.77, 9.35], [10.2, 5.07, 10.18], [6.04, 1.97, 7.07], [5.29, 9.06, 3.38], [3.54, 3.55, 7.21], [1.29, 8.11, 5.83], [0.8, 1.79, 3.52], [5.82, 4.44, 8.81], [8.0, 9.65, 2.01], [7.15, 7.06, 8.25], [9.14, 7.8, 10.45], [1.33, 3.03, 9.11], [9.87, 9.77, 4.23], [0.82, 3.34, 6.03], [1.68, 1.16, 0.76], [10.28, 4.6, 3.75], [5.89, 3.41, 0.94]], "Y": [[10.49, 0.76, 6.85], [8.1, 4.4, 6.22], [3.52, 6.31, 9.85], [8.96, 2.47, 1.55], [4.69, 6.83, 6.21], [7.67, 8.54, 5.71], [6.44, 1.65, 3.74], [3.33, 0.64, 5.42]]}}, "density": {"method": "The volume that VASP's r²SCAN+rVV10 gave after the learned potential's quench.", "known_error": "It was 4% from the measured density (root mean square) in 45 oxide glasses and dense films.", "g_per_cm3": 3.39}, "thermal_conductivity": {"method": "Calculated by the harmonic theory of Allen and Feldman, in r²SCAN+rVV10 without spin, by our plane-wave PAW DFT code. That relaxed the cell's atoms again at its volume, to 0.003 eV/Å, and found its force constants by perturbation theory, at 500 eV and Γ. They were interpolated to 4×4×4 wavevectors, with the long-ranged forces of the Born charges. A mode's diffusivity sums its couplings to the others by the heat flux, and we gave that sum's delta function a Gaussian's standard deviation of 1.6 meV, which is four spacings of the lower half of the modes. The modes have Bose–Einstein statistics, and the structure is frozen at every temperature. Anharmonicity, the long free paths of sound waves, any electrons' heat and a film's interfaces are left out.", "known_error": "It usually reads low, and it failed its check on films. For about 55 bulk oxide glasses at room temperature, it gave a median 0.8 of the measured value, and 0.65 to 1.1 for eight in ten. About a quarter of those were measured as diffusivities, which we multiplied by our own heat capacities. For 19 oxide and nitride films the median was 0.8 too, but that range was 0.5 to 1.6, and it predicted the changes between one laboratory's films no better than assuming none. In–Zn and In–Ga–Zn oxides read 0.45 to 0.75, and no oxide of Hf or Zr could be checked. Other temperatures are nearly unchecked, and the cold values can be much lower still, as Si₃N₄'s was at 100 K.", "at_300_k_w_per_m_k": 0.991, "along_x_y_and_z_at_300_k_w_per_m_k": [0.989, 0.919, 1.06], "by_temperature_w_per_m_k": {"100 K": 0.43, "150 K": 0.635, "200 K": 0.789, "250 K": 0.904, "300 K": 0.991, "400 K": 1.11, "500 K": 1.18, "600 K": 1.23}}, "dielectric_response": {"method": "Perturbation theory in r²SCAN+rVV10 by our DFT code, on a shifted 2×2×2 mesh, with the ions' part from the harmonic modes at Γ. One soft mode can dominate that part in a cell.", "known_error": "These weren't themselves checked against measurements. In 356 oxide cells both constants were a median 2% above those of a method in VASP, whose static constant erred by about 25% against measured oxides. That one was 1.6 to 1.8 times too high for five of nine films with much La or Zr, and only 0.4 to 0.6 of the four highest measured constants, those of Nb₂O₅, SrTa₂O₆, LaLuO₃ and a bismuth borate.", "electronic_dielectric_constant": 3.53, "static_dielectric_constant": 13.5, "mean_born_charges_e": {"Al": 2.72, "N": -2.38, "O": -2.0, "Si": 3.21, "Y": 3.61}}, "run_times": ["r²SCAN+rVV10 relaxation, perturbation theory with a field and Allen–Feldman sums in our DFT code (97 atoms): 378 s on 16 vCPUs (AMD EPYC)."]}